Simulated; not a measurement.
{"series": "Guests put into the same voids of amorphous Hf₄₁Si₁₁N₄₈, in which only the guest changes", "guest": "Be", "host": "amorphous Hf₄₁Si₁₁N₄₈", "what": "One extra Be atom, put in turn into each cell's roomiest void and the roomiest that lies 4.5 Å or more from that, and the lowest way that was found out of the place in which it comes to rest. That can be the site of a host atom, which it has pushed away. These are single hops, often uphill or with neighbours moving too, and not a path across the film.", "method": "Plane-wave PAW DFT in our DFT code, in neutral cells at the host's own lattice, with a Gaussian smearing of 0.1 eV and no vibrational terms. r²SCAN relaxed the atoms to about 0.025 eV/Å, and ran climbing-image elastic bands to 0.06, at the one k-point (¼, ¼, ¼) and without the program's default test that a top has only one unstable direction. Its energies are single points with a search for lower electronic states, on a shifted 2×2×2 mesh, with a smooth cutoff centred on 510 eV, and are extrapolated to no smearing. PBEsol and RPBE have the same structures, scaled to the host's volume in that functional, with no relaxation or search of their own, so a very low barrier can come out negative. They start from r²SCAN's state, or for a foreign guest from V to Ni afresh, with a moment on it.", "search": "The learned potential PET-MAD-S 1.6 let the guest fall, up to six times, to any lower state that it found within 2 Å or behind a barrier under 0.3 eV. It then pulled it in up to 16 directions until it rested in a well 2 Å or more away, and relaxed up to six of those paths. r²SCAN ran up to four of the lowest. From r²SCAN's start, another learned potential then made bands to up to 32 points around the guest, and r²SCAN ran up to three of the lowest. Where r²SCAN met a lower start, both searches proposed again from there, for up to six rounds in all. r²SCAN's lowest band from the last start that moves the guest 1.8 Å or more is given, with any that ends in a well preferred.", "definitions": "The solution energy is the cell's with the guest, less the host's and that of an atom of the guest's element. Where the host relaxed to a lower state once the guest was taken out, that state is the reference (host_settled_by_eV). The barrier is the path's top over its start, and the top over the element is the sum of those two. Any settling of the glass along the path counts in its top and end. An element's reference is its crystal, relaxed in each functional: hexagonal close-packed Be. A rate is (kT/h) exp(−barrier/kT), with that prefactor assumed, for a guest that is already at the start. It ignores the hop back, and so is no rate of diffusion. Neighbours lie within 0.45 Å of the sum of the two covalent radii. Charges and volumes are Bader's, and are null where the program warned of unstable basins at or beside the guest, and for Be, whose charges proved erratic. Moments are Hirshfeld's, and in a host that is otherwise no magnet a small one on the cell alone may be an artefact. atoms_near lists those within 3.6 Å of the guest, by their x, y and z from it in Å. band is at the one k-point, and gives each image's distance of the guest from its start in Å, and its energy in eV. Of the other bands, an unfinished one was usually stopped as too high, so its top is no saddle, and one to no well ends under 0.05 eV below its top. band's_warnings are the program's own codes. estimated_change_at_a_relaxed_volume_eV comes from the pressures and the bulk modulus, and isn't included in any value.", "lab_check": "This missed its check. It rests on three loose measurements of Cu's activation energy, with a mark of 25% on average. The last probably includes the energy of solution, and our mean top over the element is 58% under it. We found no value that we could use for amorphous Ta–N, Ta–Si–N, Ti–Si–N, W–N or a carbide. In 32 scored cases in metallic glasses the same barrier was on average 53% off, and too low in all. So these single hops' barriers and rates shouldn't be taken for those of long-range diffusion. No solution energy was checked.", "known_errors": "Sites differ, so in nitrides and carbides a case's mean solution energy has a standard error of about 0.24 eV (34% of its typical size), and its mean barrier one of 0.23 eV (18%). In other hosts those are 0.16 eV (26%) and 0.18 eV (16%). A missed path leaves a barrier too high, and a missed site leaves a solution energy too high and usually its barrier too low. A settling of the glass that no run exposed counts as binding, and leaves a solution energy too low. The later rounds of the search lowered the first round's top by over 0.1 eV in 161 of 791 voids. In 5% of hops the motion across the top is chiefly the host's, so the barrier of the guest's own step may differ. In 15 cases, a search twice as hard from another seed moved 90 solution energies by a mean of 0.24 eV (31% of their mean size): 22 down and 14 up by over 0.1 eV, and at worst by 2.0. It moved 88 barriers by a mean of 0.29 eV (22% of their mean size): 22 down and 24 up by over 0.1 eV, and at worst by 2.5. It moved those 15 cases' mean barriers by a mean of 0.16 eV (12% of their mean size). Going from the one k-point to the mesh moved 1309 barriers of voids and vacancies by a mean of 0.05 eV (5% of their mean size), and a 3×3×3 mesh then moved 16 voids' barriers by a mean of 0.02 eV (1% of their mean size). VASP's r²SCAN, on the same structures, differed from 23 barriers by a mean of 0.005 eV (0.5% of their mean size). The test of a top's order left 13 voids' barriers unchanged, 12 of them in metallic glasses. Three more, in trial cells of nitrides, gave no comparison, as the repeat found a lower start. No larger cell was tried.", "the_host": {"cells": "3 periodic cells with no surface, chosen from four or five for a low energy and no strong Bragg peak, though so small a cell can be partly ordered or demixed. Learned potentials quenched them from the melt (NEP89, under 1 GPa, at about 600 K/ps; PET-MAD-S 1.6 at about 300 K/ps), with springs to keep hot anions from pairing. The learned PET-MAD-S 1.6 annealed each briefly and kept whichever of 430 or more local disturbances, swaps of unlike atoms among them, lowered it, and r²SCAN relaxed it to about zero stress. Such a glass can still settle further, and a deposited film can be more porous, less pure or crystalline.", "atoms_in_a_cell": {"Hf": 46, "N": 54, "Si": 12}, "in_r²SCAN_without_spin": {"density_g_cm3": 9.89, "one_cell's_rough_bulk_modulus_GPa": 170, "states_at_the_Fermi_level_per_eV_and_atom": 0.15, "mean_Bader_charges_e": {"Hf": 2.19, "N": -1.85, "Si": -0.09}}}, "over_the_voids": {"solution_energy_eV": {"count": 6, "mean": {"r²SCAN": 0.32, "PBEsol": 0.21, "RPBE": 0.35}, "r²SCAN's_range": [0.08, 0.57], "r²SCAN's_standard_error": 0.07, "methods'_agreement_beyond_0.05_eV": {"on_each_member's_sign": {"agree": 4, "disagree": 1, "too_close_to_tell": 1}, "on_each_pair's_order": {"agree": 11, "disagree": 0, "too_close_to_tell": 4}}}, "barrier_eV": {"count": 6, "mean": {"r²SCAN": 0.8, "PBEsol": 0.66, "RPBE": 0.76}, "r²SCAN's_range": [0.54, 1.21], "r²SCAN's_standard_error": 0.09, "methods'_agreement_beyond_0.05_eV": {"on_each_member's_sign": {"agree": 6, "disagree": 0}, "on_each_pair's_order": {"agree": 8, "disagree": 5, "too_close_to_tell": 2}}}, "top_over_the_element_eV": {"count": 6, "mean": {"r²SCAN": 1.12, "PBEsol": 0.87, "RPBE": 1.11}, "r²SCAN's_range": [0.73, 1.56], "r²SCAN's_standard_error": 0.12, "methods'_agreement_beyond_0.05_eV": {"on_each_member's_sign": {"agree": 6, "disagree": 0}, "on_each_pair's_order": {"agree": 14, "disagree": 1}}}}, "voids": [{"cell": 1, "solution_energy_eV": {"r²SCAN": 0.34, "PBEsol": 0.23, "RPBE": 0.37}, "barrier_eV": {"r²SCAN": 1.21, "PBEsol": 1.06, "RPBE": 1.21}, "top_over_the_element_eV": {"r²SCAN": 1.56, "PBEsol": 1.29, "RPBE": 1.58}, "end_over_start_eV": {"r²SCAN": -0.51, "PBEsol": -0.34, "RPBE": -0.41}, "log10_of_the_hop's_rate_per_s": {"100 °C": {"r²SCAN": -3.5, "PBEsol": -1.4, "RPBE": -3.4, "spread": 2.1}, "400 °C": {"r²SCAN": 4.1, "PBEsol": 5.2, "RPBE": 4.1, "spread": 1.1}}, "in_r²SCAN": {"start's_distance_from_the_void_Å": 1.8, "at_the_start": {"neighbours": {"Hf": {"count": 4, "shortest_Å": 2.69, "mean_Å": 2.86}, "N": {"count": 1, "shortest_Å": 1.59, "mean_Å": 1.59}, "Si": {"count": 2, "shortest_Å": 2.2, "mean_Å": 2.28}}, "charge_e": null, "moment_μB": 0.0, "atoms_near": "N 0.93 1.14 0.62; Si -0.13 -1.96 1.00; Si -0.34 -0.34 -2.31; Hf 1.72 1.57 -1.34; N 1.45 -0.49 -2.26; Hf -0.08 1.24 2.49; Hf -2.37 -1.39 -0.66; Hf 1.05 -2.59 -1.47; N -2.92 0.54 -1.43; N -0.94 -2.02 -2.48; Si 1.94 -1.90 2.15; Hf 2.90 1.11 1.55; N 0.22 2.70 -2.21"}, "host_atoms_displaced_over_1_Å_at_the_start": {"Si": 1}, "rise_in_the_cell's_pressure_on_insertion_GPa": 0.44, "estimated_change_at_a_relaxed_volume_eV": {"solution_energy": -0.01, "barrier": 0.01}, "at_the_top": {"neighbours": {"Hf": {"count": 3, "shortest_Å": 2.52, "mean_Å": 2.64}, "N": {"count": 1, "shortest_Å": 1.6, "mean_Å": 1.6}}, "charge_e": null, "moment_μB": 0.0, "atoms_near": "N 1.36 -0.05 0.84; N 0.53 1.24 -1.71; Hf 2.28 0.27 -1.02; Si 0.04 -1.63 -2.01; Hf 0.14 -0.10 2.64; Hf -1.48 0.53 -2.28; N -1.93 2.10 -0.90; N -2.70 -0.75 -1.14; N 1.81 -1.77 -1.87; Hf -1.98 -2.59 -0.31; Hf -1.90 2.50 1.14; Si 0.27 -3.14 1.23; N -0.64 1.72 2.88; N 0.30 3.43 0.69; Hf -0.15 3.29 -1.26"}, "moving_most_across_the_top": "the guest", "at_the_end": {"neighbours": {"Hf": {"count": 5, "shortest_Å": 2.5, "mean_Å": 2.9}, "N": {"count": 3, "shortest_Å": 1.64, "mean_Å": 1.69}}, "charge_e": null, "moment_μB": 0.0}, "jump_Å": 3.09, "neighbours_left_behind": 4, "other_atoms_that_moved_over_1_Å": [], "band": [[0.0, 0.0], [0.7, 0.51], [1.4, 1.15], [2.0, 0.87], [2.4, 0.49], [2.9, -0.26], [3.1, -0.53], [3.1, -0.58]], "other_bands'_tops_eV": ["1.15", "1.18", "1.18", "1.20", "1.72 (unfinished)"], "moved_with_spin": false, "rise_in_the_cell's_pressure_from_start_to_top_GPa": -0.32}}, {"cell": 1, "solution_energy_eV": {"r²SCAN": 0.19, "PBEsol": -0.01, "RPBE": 0.24}, "barrier_eV": {"r²SCAN": 0.54, "PBEsol": 0.51, "RPBE": 0.44}, "top_over_the_element_eV": {"r²SCAN": 0.73, "PBEsol": 0.5, "RPBE": 0.68}, "end_over_start_eV": {"r²SCAN": 0.32, "PBEsol": 0.41, "RPBE": 0.26}, "log10_of_the_hop's_rate_per_s": {"100 °C": {"r²SCAN": 5.6, "PBEsol": 6.0, "RPBE": 7.0, "spread": 1.4}, "400 °C": {"r²SCAN": 9.1, "PBEsol": 9.3, "RPBE": 9.9, "spread": 0.8}}, "in_r²SCAN": {"start's_distance_from_the_void_Å": 1.3, "at_the_start": {"neighbours": {"Hf": {"count": 4, "shortest_Å": 2.48, "mean_Å": 2.77}, "N": {"count": 2, "shortest_Å": 1.66, "mean_Å": 1.69}, "Si": {"count": 1, "shortest_Å": 2.31, "mean_Å": 2.31}}, "charge_e": null, "moment_μB": 0.0, "atoms_near": "N -0.12 -1.59 0.44; N -1.53 0.72 -0.33; Si 1.89 1.33 0.08; Hf -2.09 -1.26 -0.47; Hf -0.53 2.54 -0.54; Si 1.57 0.00 -2.33; Hf 1.98 -1.70 1.08; Hf 0.57 -2.53 -1.74; N -1.43 -1.74 -2.25; N -1.01 2.68 1.60; N -1.82 -0.32 2.72; Hf -2.71 1.39 1.68; Hf -0.85 -2.61 2.27"}, "host_atoms_displaced_over_1_Å_at_the_start": {}, "rise_in_the_cell's_pressure_on_insertion_GPa": 0.28, "estimated_change_at_a_relaxed_volume_eV": {"solution_energy": 0.0, "barrier": -0.01}, "at_the_top": {"neighbours": {"Hf": {"count": 6, "shortest_Å": 2.69, "mean_Å": 2.88}, "N": {"count": 2, "shortest_Å": 1.64, "mean_Å": 1.64}}, "charge_e": null, "moment_μB": 0.0, "atoms_near": "N -1.29 -0.07 1.00; N 0.28 -1.34 -0.92; N 1.81 0.91 1.54; N -1.48 1.11 -1.92; Hf -1.53 -0.93 -2.01; Hf -0.40 -2.60 0.75; Hf 0.14 0.52 2.84; N -0.67 2.84 0.04; Hf 2.42 -1.56 -0.48; Hf -2.43 1.66 0.04; N 1.29 -1.93 1.93; Hf 1.30 2.76 0.69; Si 2.27 1.61 -1.51; Hf -0.11 2.62 -2.13"}, "moving_most_across_the_top": "the guest", "at_the_end": {"neighbours": {"Hf": {"count": 6, "shortest_Å": 2.7, "mean_Å": 2.86}, "N": {"count": 3, "shortest_Å": 1.68, "mean_Å": 1.72}}, "charge_e": null, "moment_μB": 0.0}, "jump_Å": 1.88, "neighbours_left_behind": 4, "other_atoms_that_moved_over_1_Å": [], "band": [[0.0, 0.0], [0.6, 0.09], [1.1, 0.14], [1.4, 0.26], [1.6, 0.53], [1.9, 0.3], [1.9, 0.23]], "other_bands'_tops_eV": ["1.30", "1.17 (unfinished)", "1.28 (unfinished)", "1.30 (unfinished)"], "moved_with_spin": false, "rise_in_the_cell's_pressure_from_start_to_top_GPa": 0.24}}, {"cell": 2, "solution_energy_eV": {"r²SCAN": 0.29, "PBEsol": 0.23, "RPBE": 0.29}, "barrier_eV": {"r²SCAN": 0.7, "PBEsol": 0.67, "RPBE": 0.65}, "top_over_the_element_eV": {"r²SCAN": 0.99, "PBEsol": 0.91, "RPBE": 0.94}, "end_over_start_eV": {"r²SCAN": -0.39, "PBEsol": -0.36, "RPBE": -0.26}, "log10_of_the_hop's_rate_per_s": {"100 °C": {"r²SCAN": 3.4, "PBEsol": 3.8, "RPBE": 4.1, "spread": 0.7}, "400 °C": {"r²SCAN": 7.9, "PBEsol": 8.1, "RPBE": 8.3, "spread": 0.4}}, "in_r²SCAN": {"start's_distance_from_the_void_Å": 1.2, "at_the_start": {"neighbours": {"Hf": {"count": 5, "shortest_Å": 2.56, "mean_Å": 2.88}, "N": {"count": 3, "shortest_Å": 1.63, "mean_Å": 1.64}}, "charge_e": null, "moment_μB": 0.0, "cell's_moment_μB": 0.5, "atoms_near": "N -1.01 0.68 1.09; N -0.37 -0.40 -1.54; N 1.54 0.57 0.14; Hf 0.39 2.16 1.33; Hf -0.10 1.55 -2.22; Hf 0.53 -2.18 -1.99; Hf 2.52 -0.43 1.59; Hf -2.83 -0.09 1.30; N 0.07 3.07 -0.74; Hf -2.48 -1.02 -1.75; N 1.18 -1.55 2.73; N -2.81 -1.88 0.25; Hf 2.66 1.97 -0.90; N 0.74 -3.50 -0.37"}, "host_atoms_displaced_over_1_Å_at_the_start": {"N": 2, "Si": 1}, "rise_in_the_cell's_pressure_on_insertion_GPa": 0.22, "estimated_change_at_a_relaxed_volume_eV": {"solution_energy": 0.0, "barrier": 0.0}, "at_the_top": {"neighbours": {"Hf": {"count": 3, "shortest_Å": 2.52, "mean_Å": 2.72}, "N": {"count": 3, "shortest_Å": 1.65, "mean_Å": 1.7}}, "charge_e": null, "moment_μB": 0.0, "cell's_moment_μB": 0.4, "atoms_near": "N -1.22 1.02 0.44; N 0.61 -1.05 1.23; N 1.33 0.93 -0.62; N -0.53 -0.22 -2.40; Hf 2.41 -0.14 0.74; Hf 0.16 2.50 0.50; Hf -3.04 0.25 0.48; N 1.41 1.73 2.18; Hf -1.01 -1.48 2.67; Hf 1.16 -3.08 0.62; Hf -0.33 1.72 -2.88; N -3.02 -1.56 -0.54; Hf 0.33 -1.96 -2.85; N -0.88 -3.16 1.17"}, "moving_most_across_the_top": "N, 2.5 Å from the guest", "at_the_end": {"neighbours": {"Hf": {"count": 5, "shortest_Å": 2.52, "mean_Å": 2.58}, "N": {"count": 4, "shortest_Å": 1.66, "mean_Å": 1.72}}, "charge_e": null, "moment_μB": 0.0}, "jump_Å": 2.75, "neighbours_left_behind": 5, "other_atoms_that_moved_over_1_Å": ["N 1.2", "Si 1.1"], "band": [[0.0, 0.0], [0.1, 0.11], [0.5, 0.47], [0.9, 0.67], [1.2, 0.54], [1.4, 0.33], [1.4, 0.28], [1.4, 0.2], [1.9, 0.44], [2.5, -0.14], [2.8, -0.44]], "other_bands'_tops_eV": ["0.67", "1.00 (unfinished)", "1.08 (unfinished)", "1.08 (unfinished)"], "moved_with_spin": false, "rise_in_the_cell's_pressure_from_start_to_top_GPa": -0.04}}, {"cell": 2, "solution_energy_eV": {"r²SCAN": 0.42, "PBEsol": 0.21, "RPBE": 0.48}, "barrier_eV": {"r²SCAN": 0.78, "PBEsol": 0.54, "RPBE": 0.66}, "top_over_the_element_eV": {"r²SCAN": 1.19, "PBEsol": 0.75, "RPBE": 1.14}, "end_over_start_eV": {"r²SCAN": -0.29, "RPBE": -0.2}, "log10_of_the_hop's_rate_per_s": {"100 °C": {"r²SCAN": 2.4, "PBEsol": 5.6, "RPBE": 4.0, "spread": 3.2}, "400 °C": {"r²SCAN": 7.3, "PBEsol": 9.1, "RPBE": 8.2, "spread": 1.8}}, "in_r²SCAN": {"start's_distance_from_the_void_Å": 1.9, "at_the_start": {"neighbours": {"Hf": {"count": 5, "shortest_Å": 2.48, "mean_Å": 2.7}, "N": {"count": 2, "shortest_Å": 1.63, "mean_Å": 1.64}}, "charge_e": null, "moment_μB": 0.0, "atoms_near": "N 0.63 -1.02 1.10; N 0.23 0.97 -1.31; Hf -2.14 1.08 -0.62; Hf -1.33 -0.18 2.16; Si -0.26 -0.19 -2.62; N 0.92 -1.42 -2.17; Hf 2.32 0.39 -1.49; Hf 1.91 0.43 2.01; N -1.88 -0.59 -2.01; Si -0.49 2.55 1.17; Hf 1.59 -2.36 -0.32; N 0.17 1.51 2.48; N 2.83 1.47 0.33; N -3.08 -0.04 0.92; Hf -0.12 3.23 -1.58"}, "host_atoms_displaced_over_1_Å_at_the_start": {}, "rise_in_the_cell's_pressure_on_insertion_GPa": 0.28, "estimated_change_at_a_relaxed_volume_eV": {"solution_energy": 0.0, "barrier": 0.0}, "at_the_top": {"neighbours": {"Hf": {"count": 4, "shortest_Å": 2.51, "mean_Å": 2.91}, "N": {"count": 3, "shortest_Å": 1.68, "mean_Å": 1.74}, "Si": {"count": 1, "shortest_Å": 2.23, "mean_Å": 2.23}}, "charge_e": null, "moment_μB": 0.0, "atoms_near": "N 0.55 -0.29 1.56; N 1.17 -0.28 -1.29; N -1.36 0.38 -1.06; Si 0.13 1.00 -1.99; N 0.58 2.19 -0.75; Hf 2.22 -1.10 0.41; Hf -1.75 2.27 0.01; Hf -0.93 0.77 2.87; N -2.54 1.02 1.57; Hf -2.11 -1.52 -1.79; Hf 2.66 1.57 -0.74; N -0.51 -2.85 -1.36; Hf 2.23 1.34 2.41"}, "moving_most_across_the_top": "the guest", "at_the_end": {"neighbours": {"Hf": {"count": 4, "shortest_Å": 2.49, "mean_Å": 2.66}, "N": {"count": 4, "shortest_Å": 1.72, "mean_Å": 1.82}, "Si": {"count": 1, "shortest_Å": 2.48, "mean_Å": 2.48}}, "charge_e": null, "moment_μB": 0.0}, "jump_Å": 2.56, "neighbours_left_behind": 5, "other_atoms_that_moved_over_1_Å": ["N 2.1"], "band": [[0.0, 0.0], [0.4, 0.16], [0.8, 0.64], [1.3, 0.82], [1.7, 0.74], [2.0, 0.37], [2.6, -0.18]], "other_bands'_tops_eV": ["1.13", "1.19", "1.24", "1.25 (unfinished)", "1.37 (unfinished)"], "moved_with_spin": false, "rise_in_the_cell's_pressure_from_start_to_top_GPa": -0.12}}, {"cell": 3, "solution_energy_eV": {"r²SCAN": 0.08, "PBEsol": -0.13, "RPBE": 0.16}, "end_over_start_eV": {"PBEsol": 0.04, "RPBE": 0.1}, "log10_of_the_hop's_rate_per_s": {"100 °C": {"r²SCAN": 1.9, "PBEsol": 2.7, "RPBE": 3.3, "spread": 1.4}, "400 °C": {"r²SCAN": 7.0, "PBEsol": 7.5, "RPBE": 7.8, "spread": 0.8}}, "in_r²SCAN": {"start's_distance_from_the_void_Å": 0.7, "at_the_start": {"neighbours": {"Hf": {"count": 5, "shortest_Å": 2.74, "mean_Å": 2.85}, "N": {"count": 2, "shortest_Å": 1.65, "mean_Å": 1.67}, "Si": {"count": 1, "shortest_Å": 2.44, "mean_Å": 2.44}}, "charge_e": null, "moment_μB": 0.0, "atoms_near": "N 0.93 -1.16 0.72; N -1.68 0.11 0.12; Si 1.84 0.82 -1.37; N 1.13 -0.52 -2.30; Hf -1.58 0.35 2.21; Hf 1.55 -2.09 -0.97; Hf 2.49 0.48 1.27; Hf 0.58 2.85 -0.10; N -0.42 2.14 1.95; Hf -2.26 -1.82 -0.55; N -0.60 -2.39 -1.66; Hf -0.02 -2.56 2.25; N -0.11 -0.66 3.37; Hf -0.90 -0.88 -3.23; N -1.84 -2.74 1.31"}, "host_atoms_displaced_over_1_Å_at_the_start": {}, "rise_in_the_cell's_pressure_on_insertion_GPa": 0.23, "estimated_change_at_a_relaxed_volume_eV": {"solution_energy": 0.0, "barrier": 0.0}, "at_the_top": {"neighbours": {"Hf": {"count": 3, "shortest_Å": 2.58, "mean_Å": 2.79}, "N": {"count": 1, "shortest_Å": 1.6, "mean_Å": 1.6}, "Si": {"count": 2, "shortest_Å": 2.28, "mean_Å": 2.29}}, "charge_e": null, "moment_μB": 0.0, "cell's_moment_μB": 0.4, "atoms_near": "N 0.65 -1.41 -0.39; N -1.37 0.34 -1.62; Si -1.12 1.85 -0.71; Si 2.25 -0.42 0.30; Hf 0.06 1.88 1.77; Hf -1.33 -2.00 -1.30; N 1.50 0.68 -2.55; Hf 1.85 2.20 -1.00; Hf 1.68 -1.81 -2.21; Hf 1.14 -2.97 0.99; Hf -0.36 0.27 -3.43; N -1.00 -3.34 0.34; N -3.23 -1.35 -0.56"}, "moving_most_across_the_top": "the guest", "at_the_end": {"neighbours": {"Hf": {"count": 4, "shortest_Å": 2.59, "mean_Å": 2.68}, "N": {"count": 3, "shortest_Å": 1.68, "mean_Å": 1.71}, "Si": {"count": 2, "shortest_Å": 2.3, "mean_Å": 2.32}}, "charge_e": null, "moment_μB": 0.0}, "jump_Å": 3.35, "neighbours_left_behind": 7, "other_atoms_that_moved_over_1_Å": [], "band": [[0.0, 0.0], [0.1, 0.11], [0.4, 0.11], [0.7, 0.17], [1.0, 0.42], [1.5, 0.57], [2.0, 0.45], [2.2], [2.9, 0.6], [3.4, 0.07]], "other_bands'_tops_eV": ["0.69", "0.70", "1.56 (unfinished)", "1.19 (unfinished)"], "moved_with_spin": false, "rise_in_the_cell's_pressure_from_start_to_top_GPa": 0.02}}, {"cell": 3, "solution_energy_eV": {"r²SCAN": 0.57, "PBEsol": 0.71, "RPBE": 0.54}, "barrier_eV": {"r²SCAN": 0.77, "PBEsol": 0.45, "RPBE": 0.88}, "top_over_the_element_eV": {"r²SCAN": 1.34, "PBEsol": 1.16, "RPBE": 1.42}, "end_over_start_eV": {"r²SCAN": 0.34, "PBEsol": -0.07, "RPBE": 0.36}, "log10_of_the_hop's_rate_per_s": {"100 °C": {"r²SCAN": 2.5, "PBEsol": 6.8, "RPBE": 0.9, "spread": 5.9}, "400 °C": {"r²SCAN": 7.4, "PBEsol": 9.8, "RPBE": 6.5, "spread": 3.3}}, "in_r²SCAN": {"start's_distance_from_the_void_Å": 1.7, "at_the_start": {"neighbours": {"Hf": {"count": 4, "shortest_Å": 2.63, "mean_Å": 2.79}, "N": {"count": 1, "shortest_Å": 1.58, "mean_Å": 1.58}, "Si": {"count": 1, "shortest_Å": 2.17, "mean_Å": 2.17}}, "charge_e": null, "moment_μB": 0.0, "atoms_near": "N 0.69 -1.34 -0.49; Si 1.24 1.67 -0.61; Hf -0.34 -0.39 2.58; Hf -0.83 2.35 1.08; Hf 1.50 -0.32 -2.46; Hf -1.43 1.54 -2.01; Si 2.34 -1.73 -0.09; Si -2.91 0.56 1.14; N -2.72 1.72 -0.16; Hf -0.22 -3.23 0.16; N -0.76 -2.42 2.15; N -0.29 0.37 -3.33; N 1.70 -0.71 2.98; N 3.38 -0.59 0.70"}, "host_atoms_displaced_over_1_Å_at_the_start": {}, "rise_in_the_cell's_pressure_on_insertion_GPa": 1.46, "estimated_change_at_a_relaxed_volume_eV": {"solution_energy": -0.06, "barrier": 0.06}, "at_the_top": {"neighbours": {"Hf": {"count": 7, "shortest_Å": 2.71, "mean_Å": 2.85}, "N": {"count": 1, "shortest_Å": 1.73, "mean_Å": 1.73}}, "charge_e": null, "moment_μB": 0.0, "atoms_near": "N -0.65 -1.52 0.54; N -1.47 1.03 -1.22; N 2.23 -0.16 1.06; Hf 2.47 0.54 -0.99; Si -1.11 1.64 1.88; Hf -2.60 -0.77 -0.45; Hf 1.30 -2.12 1.27; Hf 0.02 -0.01 -2.79; Hf 0.24 2.71 -0.68; N -2.48 0.53 1.43; N -1.23 -1.56 -2.17; Hf -1.32 -0.93 2.55; Hf 1.31 0.89 2.65; N 1.26 1.69 -2.26; Hf -0.63 -3.15 -1.04; N -1.36 3.01 0.79; N 0.77 -1.21 3.22"}, "moving_most_across_the_top": "the guest", "at_the_end": {"neighbours": {"Hf": {"count": 5, "shortest_Å": 2.48, "mean_Å": 2.73}, "N": {"count": 3, "shortest_Å": 1.74, "mean_Å": 1.79}}, "charge_e": null, "moment_μB": 0.0}, "jump_Å": 3.07, "neighbours_left_behind": 5, "other_atoms_that_moved_over_1_Å": [], "band": [[0.0, 0.0], [0.2, 0.04], [0.5, 0.11], [0.4, 0.06], [0.8, 0.17], [1.6, 0.22], [1.8, 0.33], [2.2, 0.76], [2.5, 0.68], [3.1, 0.38], [3.1, 0.35]], "other_bands'_tops_eV": ["1.31", "1.50", "1.03 (to no well)", "1.32 (unfinished)"], "proposed_paths_that_gave_no_band": 1, "moved_with_spin": false, "rise_in_the_cell's_pressure_from_start_to_top_GPa": -1.34}}], "run_times": ["a search for paths on the learned potential PET-MAD-S 1.6 (113 atoms): 1,816 s on 16 vCPUs (Intel Xeon).", "r²SCAN relaxations and elastic bands in our DFT code, for a guest in a void, 12 runs (113 atoms): 48 to 101 s each on one H100.", "searches for saddles and their ends with a learned potential, and not DFT, 6 runs (113 atoms): 43 to 138 s each on one shared H100.", "searches for lower electronic states, and single points in r²SCAN, PBEsol and RPBE, in our DFT code, 9 runs (112 to 113 atoms): 42 to 164 s each on one H100.", "r²SCAN relaxation of an element's crystal in our DFT code (2 atoms): 7 s on 8 vCPUs (AMD EPYC).", "PBEsol relaxation of an element's crystal in our DFT code (2 atoms): 6 s on 8 vCPUs (AMD EPYC).", "RPBE relaxation of an element's crystal in our DFT code (2 atoms): 6 s on 8 vCPUs (AMD EPYC)."]}